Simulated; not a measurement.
{"material": "amorphous Sc₀.₈Ti₀.₂O₁.₆ on InP", "family": "amorphous insulators on silicon, germanium and other cubic channels", "design": {"channel": "InP", "host": "Sc", "guest": "Ti", "share": 0.2, "nitrogen": 0}, "what": "one periodic stack of amorphous Sc₀.₈Ti₀.₂O₁.₆ and InP(001), with two interfaces", "formula": "In48Sc44Ti11O100P40", "method": "A stack is periodic, with two abrupt interfaces on InP(001), and has no native oxide, interlayer, hydrogen or fixed charge. Both of the channel's faces end in In. The insulator has just enough extra anions to take the electrons of the faces' cut bonds. The insulator was melted and quenched between the faces by the learned potential PET-MAD, with every mass set to 25 u, under restraints that keep the channel whole, its back bonds free of anions, the anions apart and the film unpolarised. Then r²SCAN relaxed it for up to about eight steps at one k-point, with the channel's inner planes held, and lined up the two sides by the potentials at their atoms. The insulator's edges are medians over 6 cells of the glass alone, which PET-MAD quenched and r²SCAN relaxed. They are from PBE0 with 1/ε∞ of exact exchange, in one snapshot of PET-MAD's zero-point and 300 K vibrations. The channel's edges are HSE06's at r²SCAN's lattice, with the valence edge raised as spin–orbit coupling raises r²SCAN's. The code is our DFT code, but for the channel's lattice and spin–orbit shift and the glass's ε∞, which are VASP's.", "check_against_measurements": {"summary": "This method failed its check, against internal photoemission from one group on 12 channels and photoemission from seven groups on silicon. Between channels, a change in the insulator's conduction edge over the channel's valence edge was 0.68 eV off (root mean square), where 0.5 was allowed and predicting no change gives 0.70. A change of insulator was 0.69 eV off for electrons, against 0.64, and 0.87 for holes, against 0.92. Without silica, both were about twice as far off as predicting no change. Against internal photoemission, the conduction edges of insulators other than silica lay 0.5 eV too low on silicon, on average, and 0.5 eV too high on germanium. Barriers for holes were 0.7 eV too high on average, and Al₂O₃'s and HfO₂'s on silicon 0.9 to 2.3 eV too high. Nine of the alloy channels weren't compared, SiGe among them. The channel's gap, which the barrier for electrons subtracts, is unchecked, as are the density, the permittivity and the bonds.", "properties": {}}, "caveats": ["The potential feels no long-range field, and it sets where the ions near the interface end up, and so the interface's dipole. Melting eight pairs again in r²SCAN moved their mean barriers by up to 0.7 eV, and the standard errors leave that out.", "A stack has a gap if r²SCAN gives it over 0.3 eV at its one k-point. The others are averaged in, and the mean is unsound if they are the majority.", "By our own rule, a cell is partly crystallised if its cations' strongest Bragg peak is over half a perfect crystal's. Glassy ones have 0.15 to 0.4 of it, and some lie between.", "The hybrid's gaps of these glasses can miss those of real films by about 2 eV either way. Silica's is 9.9 eV against a measured 8.9 (Afanas'ev and Stesmans, 2000)."], "this_stack": {"electron_barrier_ev": 2.222, "hole_barrier_ev": 1.987, "r2scan_gap_at_one_k_point_ev": 1.792}, "mean_of_all_stacks": {"electron_barrier_ev": 2.219, "hole_barrier_ev": 1.988, "percent_with_a_gap": 100.0}, "partly_crystallised": false, "strongest_bragg_peak_of_the_cations": 0.234, "mean_atom_of_the_channel_faces": {"bonds_to_insulator_anions": 2.25, "bonds_to_insulator_cations": 0.438, "bonds_along_the_face": 0.125, "share_with_under_four_bonds": 0.0}, "largest_force_left_ev_angstrom": 0.207, "quench_ps": 13.8, "structure_from_learned_potential": {"lattice_angstrom": [[11.81, 0.0, 0.0], [0.0, 11.81, 0.0], [0.0, 0.0, 31.652]], "sites_fractional": [["In", 0.9877, 0.9886, 0.4631], ["In", 0.2809, 0.252, 0.4764], ["In", 0.0008, 0.5007, 0.4748], ["In", 0.2175, 0.735, 0.4669], ["In", 0.5282, 0.0214, 0.468], ["In", 0.7767, 0.2549, 0.4689], ["In", 0.5455, 0.539, 0.4737], ["In", 0.7573, 0.7522, 0.4612], ["P", 0.1394, 0.3742, 0.4301], ["P", 0.3844, 0.1277, 0.4225], ["P", 0.1268, 0.8779, 0.4178], ["P", 0.3802, 0.6293, 0.4283], ["P", 0.6344, 0.3847, 0.4251], ["P", 0.8839, 0.1297, 0.4187], ["P", 0.626, 0.8798, 0.4199], ["P", 0.885, 0.6178, 0.4199], ["In", 0.0131, 0.2588, 0.3752], ["In", 0.2558, 0.0054, 0.3738], ["In", 0.9999, 0.7495, 0.3726], ["In", 0.2559, 0.5012, 0.3774], ["In", 0.5079, 0.2591, 0.3758], ["In", 0.7523, 0.0034, 0.3729], ["In", 0.4976, 0.7512, 0.3749], ["In", 0.7525, 0.5012, 0.3737], ["P", 0.125, 0.125, 0.3265], ["P", 0.375, 0.375, 0.3265], ["P", 0.125, 0.625, 0.3265], ["P", 0.375, 0.875, 0.3265], ["P", 0.625, 0.125, 0.3265], ["P", 0.875, 0.375, 0.3265], ["P", 0.625, 0.625, 0.3265], ["P", 0.875, 0.875, 0.3265], ["In", 0.0, 0.0, 0.2798], ["In", 0.25, 0.25, 0.2798], ["In", 0.0, 0.5, 0.2798], ["In", 0.25, 0.75, 0.2798], ["In", 0.5, 0.0, 0.2798], ["In", 0.75, 0.25, 0.2798], ["In", 0.5, 0.5, 0.2798], ["In", 0.75, 0.75, 0.2798], ["P", 0.125, 0.375, 0.2332], ["P", 0.375, 0.125, 0.2332], ["P", 0.125, 0.875, 0.2332], ["P", 0.375, 0.625, 0.2332], ["P", 0.625, 0.375, 0.2332], ["P", 0.875, 0.125, 0.2332], ["P", 0.625, 0.875, 0.2332], ["P", 0.875, 0.625, 0.2332], ["In", 0.0, 0.25, 0.1866], ["In", 0.25, 0.0, 0.1866], ["In", 0.0, 0.75, 0.1866], ["In", 0.25, 0.5, 0.1866], ["In", 0.5, 0.25, 0.1866], ["In", 0.75, 0.0, 0.1866], ["In", 0.5, 0.75, 0.1866], ["In", 0.75, 0.5, 0.1866], ["P", 0.125, 0.125, 0.1399], ["P", 0.375, 0.375, 0.1399], ["P", 0.125, 0.625, 0.1399], ["P", 0.375, 0.875, 0.1399], ["P", 0.625, 0.125, 0.1399], ["P", 0.875, 0.375, 0.1399], ["P", 0.625, 0.625, 0.1399], ["P", 0.875, 0.875, 0.1399], ["In", 0.9935, 0.007, 0.093], ["In", 0.2489, 0.2549, 0.0921], ["In", 0.9993, 0.4995, 0.0917], ["In", 0.2542, 0.7487, 0.0946], ["In", 0.5083, 0.9981, 0.0885], ["In", 0.7511, 0.249, 0.0908], ["In", 0.4995, 0.5003, 0.0939], ["In", 0.7421, 0.7591, 0.0919], ["P", 0.1246, 0.3799, 0.0421], ["P", 0.3832, 0.1421, 0.043], ["P", 0.1262, 0.8769, 0.0521], ["P", 0.3771, 0.6254, 0.0476], ["P", 0.6204, 0.3752, 0.0443], ["P", 0.8784, 0.1318, 0.0398], ["P", 0.6221, 0.8659, 0.0371], ["P", 0.8747, 0.6327, 0.0443], ["In", 0.0287, 0.2346, 0.992], ["In", 0.2397, 0.014, 0.0086], ["In", 0.9966, 0.7704, 0.0021], ["In", 0.2451, 0.5154, 0.9962], ["In", 0.4634, 0.2998, 0.9923], ["In", 0.7755, 0.9773, 0.9957], ["In", 0.4777, 0.7005, 0.9797], ["In", 0.721, 0.5325, 0.0047], ["O", 0.0451, 0.0606, 0.7652], ["Sc", 0.8803, 0.0005, 0.789], ["Ti", 0.762, 0.8232, 0.7238], ["O", 0.4238, 0.7795, 0.7261], ["O", 0.9116, 0.2741, 0.6052], ["O", 0.0046, 0.6939, 0.6615], ["Sc", 0.9078, 0.8816, 0.9077], ["Sc", 0.2294, 0.0792, 0.9129], ["O", 0.821, 0.53, 0.5668], ["O", 0.8084, 0.7941, 0.7912], ["O", 0.7892, 0.2438, 0.8733], ["O", 0.8781, 0.9873, 0.8566], ["O", 0.7438, 0.9829, 0.9293], ["Ti", 0.142, 0.1973, 0.643], ["O", 0.2543, 0.4647, 0.8531], ["Sc", 0.1403, 0.3507, 0.893], ["Sc", 0.5494, 0.0832, 0.7927], ["Ti", 0.7326, 0.5705, 0.6647], ["Sc", 0.0086, 0.4645, 0.7953], ["O", 0.3951, 0.8613, 0.6432], ["O", 0.1866, 0.4962, 0.6845], ["O", 0.7077, 0.0157, 0.8058], ["O", 0.6482, 0.7353, 0.8661], ["O", 0.2142, 0.3071, 0.6125], ["Sc", 0.7216, 0.8656, 0.6125], ["Sc", 0.4933, 0.6663, 0.8353], ["O", 0.3791, 0.4374, 0.9617], ["Ti", 0.6506, 0.8434, 0.9128], ["Sc", 0.322, 0.2018, 0.5742], ["O", 0.6566, 0.4758, 0.7074], ["O", 0.5392, 0.2991, 0.9338], ["O", 0.0303, 0.8434, 0.8051], ["O", 0.4973, 0.2837, 0.6737], ["O", 0.3082, 0.6555, 0.5924], ["Sc", 0.9049, 0.8551, 0.5448], ["O", 0.7136, 0.3844, 0.787], ["O", 0.0072, 0.391, 0.8548], ["Sc", 0.2387, 0.3892, 0.7379], ["O", 0.7816, 0.6899, 0.6272], ["Ti", 0.9285, 0.7034, 0.8095], ["O", 0.0229, 0.2342, 0.6783], ["Sc", 0.6376, 0.1411, 0.5474], ["Sc", 0.8186, 0.3602, 0.5604], ["O", 0.7534, 0.7979, 0.5546], ["O", 0.0784, 0.9019, 0.8963], ["Ti", 0.4254, 0.7155, 0.6227], ["O", 0.1582, 0.8656, 0.6017], ["O", 0.1161, 0.6204, 0.5023], ["Sc", 0.3643, 0.8518, 0.7766], ["O", 0.1052, 0.5488, 0.5945], ["O", 0.5194, 0.0006, 0.5323], ["O", 0.0959, 0.0973, 0.6032], ["Sc", 0.5206, 0.9054, 0.7013], ["O", 0.8838, 0.3778, 0.5001], ["O", 0.2217, 0.9408, 0.7841], ["Sc", 0.9404, 0.5991, 0.6087], ["Sc", 0.1569, 0.6996, 0.5628], ["O", 0.4794, 0.84, 0.8223], ["O", 0.5895, 0.1766, 0.8463], ["Sc", 0.4831, 0.9835, 0.5934], ["Ti", 0.4978, 0.3849, 0.5657], ["O", 0.5098, 0.8263, 0.9342], ["Sc", 0.3356, 0.6336, 0.7271], ["O", 0.5045, 0.0538, 0.6659], ["O", 0.0031, 0.2947, 0.9319], ["Sc", 0.6575, 0.8497, 0.8144], ["Sc", 0.7185, 0.5504, 0.766], ["O", 0.8882, 0.9458, 0.6035], ["O", 0.883, 0.3491, 0.722], ["O", 0.3947, 0.086, 0.8288], ["O", 0.6976, 0.4569, 0.8905], ["O", 0.4136, 0.4236, 0.6109], ["O", 0.9915, 0.741, 0.5762], ["O", 0.1791, 0.5267, 0.7697], ["O", 0.8874, 0.8542, 0.482], ["O", 0.9622, 0.611, 0.7594], ["Sc", 0.7354, 0.0782, 0.8696], ["O", 0.4698, 0.5802, 0.8914], ["Sc", 0.2504, 0.1085, 0.7939], ["O", 0.489, 0.1768, 0.5883], ["O", 0.6479, 0.3161, 0.5699], ["O", 0.7556, 0.6686, 0.715], ["O", 0.921, 0.7298, 0.8715], ["O", 0.6, 0.5715, 0.9614], ["Sc", 0.4342, 0.9517, 0.8754], ["O", 0.4148, 0.6167, 0.6666], ["O", 0.3161, 0.0282, 0.5892], ["O", 0.8976, 0.9018, 0.7295], ["Sc", 0.4227, 0.1634, 0.7106], ["O", 0.8597, 0.4768, 0.6512], ["O", 0.7732, 0.7615, 0.9311], ["O", 0.11, 0.9303, 0.6802], ["O", 0.2676, 0.9334, 0.953], ["O", 0.3, 0.2266, 0.751], ["O", 0.232, 0.1409, 0.5238], ["O", 0.2148, 0.8334, 0.5215], ["Ti", 0.1337, 0.9259, 0.8428], ["O", 0.9259, 0.9083, 0.9732], ["Sc", 0.5972, 0.1796, 0.6413], ["O", 0.6322, 0.1583, 0.4846], ["O", 0.4038, 0.0796, 0.9136], ["Ti", 0.8794, 0.321, 0.6644], ["Sc", 0.0843, 0.8999, 0.7421], ["Sc", 0.0161, 0.8482, 0.6366], ["Sc", 0.2136, 0.7992, 0.9235], ["Sc", 0.7811, 0.6267, 0.8855], ["O", 0.0727, 0.7161, 0.9476], ["O", 0.8392, 0.1592, 0.7642], ["Sc", 0.9909, 0.2116, 0.7428], ["O", 0.0869, 0.3289, 0.7689], ["O", 0.8967, 0.5322, 0.9188], ["O", 0.8114, 0.1742, 0.5389], ["O", 0.0092, 0.0066, 0.5302], ["O", 0.3887, 0.4674, 0.7271], ["Sc", 0.8842, 0.3683, 0.897], ["O", 0.2593, 0.1261, 0.6692], ["Sc", 0.4385, 0.2197, 0.8798], ["O", 0.3411, 0.6708, 0.7985], ["O", 0.5951, 0.6265, 0.792], ["O", 0.2671, 0.2431, 0.893], ["O", 0.1546, 0.1294, 0.9691], ["Sc", 0.3102, 0.5473, 0.9093], ["Sc", 0.1806, 0.9834, 0.5503], ["O", 0.534, 0.5146, 0.54], ["O", 0.5574, 0.77, 0.5973], ["Sc", 0.9288, 0.1088, 0.5786], ["O", 0.4319, 0.0049, 0.7468], ["O", 0.1532, 0.0776, 0.8485], ["O", 0.656, 0.0318, 0.6005], ["O", 0.5038, 0.3803, 0.8621], ["O", 0.6166, 0.5399, 0.6293], ["O", 0.747, 0.242, 0.6701], ["Sc", 0.2492, 0.9586, 0.6448], ["O", 0.3098, 0.6692, 0.9564], ["O", 0.6863, 0.8723, 0.675], ["Sc", 0.6642, 0.3293, 0.8424], ["O", 0.1558, 0.4869, 0.9322], ["Sc", 0.7272, 0.2722, 0.7391], ["O", 0.5726, 0.1911, 0.7479], ["Sc", 0.6815, 0.6381, 0.5674], ["Sc", 0.2422, 0.4906, 0.6231], ["Ti", 0.2188, 0.59, 0.8235], ["O", 0.185, 0.7375, 0.7287], ["Sc", 0.0783, 0.6204, 0.7114], ["O", 0.2758, 0.8894, 0.8675], ["Sc", 0.5022, 0.4557, 0.6759], ["O", 0.663, 0.6491, 0.4991], ["Ti", 0.552, 0.4505, 0.9112], ["O", 0.061, 0.602, 0.8323], ["O", 0.8304, 0.5771, 0.8226], ["Sc", 0.04, 0.6086, 0.9005], ["O", 0.6084, 0.9496, 0.8707], ["O", 0.2197, 0.6702, 0.8782], ["O", 0.3888, 0.3171, 0.5289], ["O", 0.6315, 0.8737, 0.7506]]}, "structure_after_r2scan": {"lattice_angstrom": [[11.81, 0.0, 0.0], [0.0, 11.81, 0.0], [0.0, 0.0, 31.652]], "sites_fractional": [["In", 0.9764, 0.9764, 0.4639], ["In", 0.2621, 0.2393, 0.4781], ["In", 0.9873, 0.4895, 0.4753], ["In", 0.2034, 0.7242, 0.4687], ["In", 0.5135, 0.0151, 0.4656], ["In", 0.7643, 0.2393, 0.4716], ["In", 0.5302, 0.5258, 0.4739], ["In", 0.746, 0.7431, 0.4587], ["P", 0.1295, 0.3677, 0.4303], ["P", 0.3716, 0.1262, 0.4219], ["P", 0.1212, 0.8722, 0.4187], ["P", 0.3704, 0.6239, 0.4287], ["P", 0.6287, 0.3764, 0.426], ["P", 0.8774, 0.1229, 0.4197], ["P", 0.6186, 0.8759, 0.4187], ["P", 0.8789, 0.6112, 0.4196], ["In", 0.0065, 0.2532, 0.3757], ["In", 0.2498, 0.9999, 0.3738], ["In", 0.9955, 0.7451, 0.3731], ["In", 0.2498, 0.4959, 0.3778], ["In", 0.5025, 0.2545, 0.3765], ["In", 0.7481, 0.9993, 0.3729], ["In", 0.4913, 0.7451, 0.3749], ["In", 0.746, 0.4945, 0.3742], ["P", 0.125, 0.125, 0.3265], ["P", 0.375, 0.375, 0.3265], ["P", 0.125, 0.625, 0.3265], ["P", 0.375, 0.875, 0.3265], ["P", 0.625, 0.125, 0.3265], ["P", 0.875, 0.375, 0.3265], ["P", 0.625, 0.625, 0.3265], ["P", 0.875, 0.875, 0.3265], ["In", 0.0, 0.0, 0.2798], ["In", 0.25, 0.25, 0.2798], ["In", 0.0, 0.5, 0.2798], ["In", 0.25, 0.75, 0.2798], ["In", 0.5, 0.0, 0.2798], ["In", 0.75, 0.25, 0.2798], ["In", 0.5, 0.5, 0.2798], ["In", 0.75, 0.75, 0.2798], ["P", 0.125, 0.375, 0.2332], ["P", 0.375, 0.125, 0.2332], ["P", 0.125, 0.875, 0.2332], ["P", 0.375, 0.625, 0.2332], ["P", 0.625, 0.375, 0.2332], ["P", 0.875, 0.125, 0.2332], ["P", 0.625, 0.875, 0.2332], ["P", 0.875, 0.625, 0.2332], ["In", 0.0, 0.25, 0.1866], ["In", 0.25, 0.0, 0.1866], ["In", 0.0, 0.75, 0.1866], ["In", 0.25, 0.5, 0.1866], ["In", 0.5, 0.25, 0.1866], ["In", 0.75, 0.0, 0.1866], ["In", 0.5, 0.75, 0.1866], ["In", 0.75, 0.5, 0.1866], ["P", 0.125, 0.125, 0.1399], ["P", 0.375, 0.375, 0.1399], ["P", 0.125, 0.625, 0.1399], ["P", 0.375, 0.875, 0.1399], ["P", 0.625, 0.125, 0.1399], ["P", 0.875, 0.375, 0.1399], ["P", 0.625, 0.625, 0.1399], ["P", 0.875, 0.875, 0.1399], ["In", 0.9959, 0.0034, 0.0923], ["In", 0.2504, 0.2491, 0.0915], ["In", 0.9972, 0.4975, 0.0914], ["In", 0.2557, 0.747, 0.0937], ["In", 0.5086, 0.9968, 0.0892], ["In", 0.7452, 0.2537, 0.0897], ["In", 0.5085, 0.4954, 0.0927], ["In", 0.7405, 0.758, 0.0916], ["P", 0.1142, 0.365, 0.042], ["P", 0.382, 0.1336, 0.0412], ["P", 0.1305, 0.8746, 0.0491], ["P", 0.3819, 0.622, 0.0474], ["P", 0.6376, 0.3919, 0.0414], ["P", 0.8703, 0.1224, 0.0409], ["P", 0.6118, 0.8594, 0.0391], ["P", 0.8684, 0.6284, 0.0445], ["In", 0.0172, 0.2151, 0.9918], ["In", 0.2486, 0.9998, 0.0015], ["In", 0.9903, 0.7661, 0.0047], ["In", 0.2437, 0.5011, 0.0046], ["In", 0.475, 0.3015, 0.9993], ["In", 0.7645, 0.9653, 0.9981], ["In", 0.446, 0.6518, 0.9699], ["In", 0.7484, 0.5703, 0.9811], ["O", 0.0112, 0.0475, 0.765], ["Sc", 0.8425, 0.9861, 0.7903], ["Ti", 0.7269, 0.8071, 0.7253], ["O", 0.3857, 0.7552, 0.7292], ["O", 0.8805, 0.2638, 0.606], ["O", 0.9627, 0.6842, 0.6633], ["Sc", 0.8856, 0.8614, 0.9081], ["Sc", 0.192, 0.06, 0.9084], ["O", 0.793, 0.524, 0.5653], ["O", 0.7729, 0.7736, 0.7926], ["O", 0.7502, 0.2195, 0.8741], ["O", 0.8421, 0.9652, 0.8574], ["O", 0.7235, 0.953, 0.9311], ["Ti", 0.1134, 0.1841, 0.6447], ["O", 0.2177, 0.44, 0.8517], ["Sc", 0.0919, 0.3278, 0.8917], ["Sc", 0.506, 0.0656, 0.7926], ["Ti", 0.6844, 0.5656, 0.6667], ["Sc", 0.9618, 0.4496, 0.7989], ["O", 0.3715, 0.8282, 0.6459], ["O", 0.1327, 0.4677, 0.6868], ["O", 0.6688, 0.9945, 0.8084], ["O", 0.6211, 0.7183, 0.8699], ["O", 0.1908, 0.2944, 0.6157], ["Sc", 0.6948, 0.8522, 0.6132], ["Sc", 0.4554, 0.6449, 0.8378], ["O", 0.3662, 0.4236, 0.963], ["Ti", 0.6272, 0.8207, 0.918], ["Sc", 0.2998, 0.1872, 0.5773], ["O", 0.6155, 0.4581, 0.706], ["O", 0.5448, 0.2924, 0.9404], ["O", 0.9977, 0.8214, 0.8056], ["O", 0.4551, 0.2657, 0.6751], ["O", 0.2993, 0.6498, 0.5869], ["Sc", 0.8828, 0.8462, 0.5451], ["O", 0.6727, 0.3635, 0.7871], ["O", 0.9529, 0.3845, 0.8599], ["Sc", 0.1912, 0.373, 0.7383], ["O", 0.7437, 0.6749, 0.6255], ["Ti", 0.8953, 0.6888, 0.8104], ["O", 0.9885, 0.2199, 0.6787], ["Sc", 0.6102, 0.1333, 0.5479], ["Sc", 0.7946, 0.3529, 0.5598], ["O", 0.7297, 0.7916, 0.5534], ["O", 0.0538, 0.8856, 0.8961], ["Ti", 0.4068, 0.6829, 0.624], ["O", 0.135, 0.8514, 0.6025], ["O", 0.0998, 0.6101, 0.5036], ["Sc", 0.3323, 0.8347, 0.7805], ["O", 0.0831, 0.547, 0.5994], ["O", 0.494, 0.9949, 0.5298], ["O", 0.0712, 0.0893, 0.6025], ["Sc", 0.4837, 0.882, 0.7024], ["O", 0.8716, 0.3672, 0.5011], ["O", 0.1854, 0.9234, 0.7821], ["Sc", 0.9058, 0.5909, 0.6104], ["Sc", 0.1355, 0.6894, 0.5646], ["O", 0.4476, 0.8186, 0.8268], ["O", 0.549, 0.1536, 0.8466], ["Sc", 0.4619, 0.938, 0.5873], ["Ti", 0.4718, 0.372, 0.5649], ["O", 0.4841, 0.8035, 0.9386], ["Sc", 0.2878, 0.6174, 0.7289], ["O", 0.4639, 0.0329, 0.6683], ["O", 0.9655, 0.2674, 0.9327], ["Sc", 0.6222, 0.8308, 0.8173], ["Sc", 0.6835, 0.5284, 0.7675], ["O", 0.8617, 0.9357, 0.6042], ["O", 0.843, 0.3338, 0.7218], ["O", 0.3438, 0.1118, 0.8156], ["O", 0.6679, 0.4355, 0.8867], ["O", 0.394, 0.4136, 0.6113], ["O", 0.9648, 0.7301, 0.5776], ["O", 0.1375, 0.5128, 0.7703], ["O", 0.8749, 0.8422, 0.482], ["O", 0.9212, 0.5936, 0.7608], ["Sc", 0.6956, 0.0541, 0.8713], ["O", 0.4321, 0.5684, 0.8958], ["Sc", 0.1889, 0.0985, 0.7882], ["O", 0.4687, 0.1878, 0.5879], ["O", 0.6271, 0.313, 0.5626], ["O", 0.7191, 0.6498, 0.7156], ["O", 0.881, 0.7079, 0.8726], ["O", 0.5847, 0.5446, 0.9576], ["Sc", 0.3997, 0.9062, 0.8916], ["O", 0.3328, 0.5865, 0.665], ["O", 0.3, 0.009, 0.5899], ["O", 0.8622, 0.8867, 0.732], ["Sc", 0.3815, 0.1443, 0.711], ["O", 0.8093, 0.4633, 0.65], ["O", 0.7392, 0.7233, 0.9392], ["O", 0.0856, 0.9141, 0.6806], ["O", 0.2635, 0.907, 0.9451], ["O", 0.2413, 0.2078, 0.7426], ["O", 0.2126, 0.1275, 0.5253], ["O", 0.1915, 0.8234, 0.5226], ["Ti", 0.1073, 0.9022, 0.8404], ["O", 0.9087, 0.8931, 0.9726], ["Sc", 0.5557, 0.1562, 0.6434], ["O", 0.6139, 0.1501, 0.4847], ["O", 0.3658, 0.0625, 0.9035], ["Ti", 0.839, 0.3089, 0.6637], ["Sc", 0.0493, 0.8803, 0.7412], ["Sc", 0.9905, 0.8363, 0.6367], ["Sc", 0.1769, 0.7723, 0.9223], ["Sc", 0.7421, 0.6004, 0.8817], ["O", 0.0334, 0.6998, 0.9459], ["O", 0.7998, 0.1397, 0.7635], ["Sc", 0.9506, 0.1982, 0.7426], ["O", 0.0418, 0.3108, 0.7746], ["O", 0.8486, 0.5132, 0.9274], ["O", 0.7885, 0.1618, 0.5389], ["O", 0.9873, 0.9956, 0.5313], ["O", 0.3439, 0.4491, 0.729], ["Sc", 0.8359, 0.342, 0.9022], ["O", 0.2313, 0.1049, 0.6667], ["Sc", 0.3842, 0.2005, 0.8672], ["O", 0.3051, 0.6504, 0.8011], ["O", 0.5649, 0.6047, 0.7968], ["O", 0.2201, 0.2224, 0.8909], ["O", 0.1378, 0.1047, 0.9674], ["Sc", 0.2718, 0.5135, 0.9102], ["Sc", 0.1594, 0.9723, 0.5516], ["O", 0.5152, 0.5073, 0.5401], ["O", 0.5306, 0.7731, 0.5935], ["Sc", 0.9054, 0.0983, 0.5791], ["O", 0.3996, 0.9784, 0.748], ["O", 0.116, 0.0542, 0.8467], ["O", 0.6174, 0.0148, 0.6007], ["O", 0.4648, 0.3589, 0.8666], ["O", 0.545, 0.576, 0.64], ["O", 0.7077, 0.2268, 0.6691], ["Sc", 0.2322, 0.9371, 0.6456], ["O", 0.2673, 0.64, 0.9579], ["O", 0.6542, 0.8552, 0.6763], ["Sc", 0.6241, 0.3059, 0.8433], ["O", 0.1143, 0.4607, 0.9291], ["Sc", 0.6872, 0.253, 0.7385], ["O", 0.5359, 0.17, 0.7473], ["Sc", 0.6573, 0.6354, 0.5617], ["Sc", 0.2136, 0.4778, 0.6287], ["Ti", 0.182, 0.5678, 0.8242], ["O", 0.1391, 0.718, 0.7294], ["Sc", 0.0333, 0.5995, 0.7121], ["O", 0.2468, 0.8593, 0.8629], ["Sc", 0.4548, 0.439, 0.6787], ["O", 0.6461, 0.6428, 0.4959], ["Ti", 0.5263, 0.4283, 0.9149], ["O", 0.0236, 0.5837, 0.8342], ["O", 0.7976, 0.5523, 0.8223], ["Sc", 0.0033, 0.5806, 0.9025], ["O", 0.5712, 0.9277, 0.8776], ["O", 0.1833, 0.6432, 0.88], ["O", 0.3596, 0.3093, 0.5297], ["O", 0.5963, 0.8487, 0.7524]]}, "definitions": "The barrier for holes is the channel's valence edge less the insulator's, and that for electrons is the insulator's conduction edge less the channel's. By our own rule, the glass's valence edge passes over one filled level for every 20 anions, which in oxides usually puts it 0.2 to 0.7 eV under the highest, and with nitrogen can put it further. Its conduction edge passes over up to as many empty levels that are spread over fewer than ten atoms.", "run_times": ["r²SCAN and HSE06 on the channel's crystal in our DFT code (8 atoms): 28 s on 16 vCPUs (AMD EPYC).", "melt, quench and vibrations of the glass with PET-MAD, 6 runs (104 atoms): 1,713 to 5,032 s each on 4 vCPUs (AMD EPYC).", "r²SCAN relaxation of the glass in our DFT code, 6 runs (104 atoms): 136 to 363 s each on 16 vCPUs (AMD EPYC).", "levels of the glass in our DFT code, once with HSE06 and twice with dielectric-dependent PBE0, 6 runs (104 atoms): 237 to 515 s each on 16 vCPUs (AMD EPYC, Intel Xeon).", "melt and quench of the insulator on the channel with PET-MAD, 10 runs (243 atoms): 676 to 1,397 s each on 16 vCPUs (AMD EPYC, Intel Xeon).", "r²SCAN relaxation of the stack in our DFT code, 10 runs (243 atoms): 240 to 429 s each on 16 vCPUs (AMD EPYC, Intel Xeon)."]}